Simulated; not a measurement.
{"formula": "C16H12BrNO", "space_group": "P-1", "property": "electric field gradients and quadrupole couplings", "method": {"name": "r²SCAN+rVV10", "program": "dft", "known_error": "In our tests on 74 crystals, 83 quadrupole couplings of various elements lay typically 10% from the measured ones, and within 25% four times in five, though small ones can be far off."}, "notes": ["The gradients are for atoms at rest. Vzz is the tensor's principal value of largest size. A coupling is the size of eQVzz/h, for the isotope's tabulated quadrupole moment Q (Stone, IAEA, INDC(NDS)-0833, 2021). A site's number counts its element's sites in the structure's order.", "Our tests had no ²H, and no ¹⁴N in a molecule. Where water or a CH₃, NH₃ or NH₄ group turns, a measured coupling is an average, and can be far smaller.", "The remaining notes are on the crystal's structure and ground state.", "In a crystal of molecules, the gap in r²SCAN+rVV10 was typically 35 to 45% narrower than by G₀W₀ in our tests."], "caution": "Some of these results are doubtful; see the notes after them.", "structure": {"cell": {"a": 4.43, "b": 9.414, "c": 14.883, "alpha": 88.54, "beta": 84.26, "gamma": 87.63}, "sites": [["C", "2i", 0.0031, 0.2543, 0.0489], ["C", "2i", 0.066, 0.7539, 0.7891], ["C", "2i", 0.0857, 0.7803, 0.4008], ["C", "2i", 0.0923, 0.9582, 0.6744], ["C", "2i", 0.1305, 0.8061, 0.8718], ["C", "2i", 0.1315, 0.3573, 0.2115], ["C", "2i", 0.1334, 0.9627, 0.28], ["C", "2i", 0.1575, 0.1338, 0.5521], ["C", "2i", 0.1739, 0.649, 0.4381], ["C", "2i", 0.198, 0.3661, 0.0488], ["C", "2i", 0.212, 0.8137, 0.7018], ["C", "2i", 0.2273, 0.8286, 0.3168], ["C", "2i", 0.2612, 0.4174, 0.1313], ["C", "2i", 0.3994, 0.5647, 0.3932], ["C", "2i", 0.4568, 0.3875, 0.6898], ["C", "2i", 0.4594, 0.7417, 0.2726], ["H", "2i", 0.0591, 0.6161, 0.5025], ["H", "2i", 0.182, 0.3983, 0.2756], ["H", "2i", 0.184, 0.7417, 0.6468], ["H", "2i", 0.2432, 0.0021, 0.2165], ["H", "2i", 0.2856, 0.8917, 0.8742], ["H", "2i", 0.2961, 0.412, 0.9858], ["H", "2i", 0.2763, 0.4525, 0.7247], ["H", "2i", 0.407, 0.9449, 0.5629], ["H", "2i", 0.4115, 0.505, 0.1335], ["H", "2i", 0.4578, 0.8196, 0.7044], ["H", "2i", 0.4262, 0.2219, 0.7912], ["H", "2i", 0.4645, 0.4621, 0.4218], ["O", "2i", 0.2961, 0.1687, 0.4784], ["N", "2i", 0.2304, 0.0078, 0.594], ["Br", "2i", 0.0894, 0.8148, 0.0637]], "relaxed_in": "r²SCAN+rVV10", "starting_structure": "a measured one from the Crystallography Open Database"}, "values": {"sites": {"C1": {"Vzz_1e21_V_per_m2": -3.5, "asymmetry": 0.65}, "C2": {"Vzz_1e21_V_per_m2": 2.69, "asymmetry": 0.39}, "C3": {"Vzz_1e21_V_per_m2": 1.87, "asymmetry": 0.48}, "C4": {"Vzz_1e21_V_per_m2": -2.89, "asymmetry": 0.52}, "C5": {"Vzz_1e21_V_per_m2": 2.31, "asymmetry": 0.18}, "C6": {"Vzz_1e21_V_per_m2": 2.71, "asymmetry": 0.14}, "C7": {"Vzz_1e21_V_per_m2": 1.2, "asymmetry": 0.43}, "C8": {"Vzz_1e21_V_per_m2": 3.0, "asymmetry": 0.8}, "C9": {"Vzz_1e21_V_per_m2": 3.28, "asymmetry": 0.14}, "C10": {"Vzz_1e21_V_per_m2": 2.41, "asymmetry": 0.26}, "C11": {"Vzz_1e21_V_per_m2": 0.82, "asymmetry": 0.97}, "C12": {"Vzz_1e21_V_per_m2": 3.24, "asymmetry": 0.11}, "C13": {"Vzz_1e21_V_per_m2": 3.0, "asymmetry": 0.13}, "C14": {"Vzz_1e21_V_per_m2": 2.74, "asymmetry": 0.13}, "C15": {"Vzz_1e21_V_per_m2": 3.32, "asymmetry": 0.12}, "C16": {"Vzz_1e21_V_per_m2": 2.64, "asymmetry": 0.24}, "H1": {"Vzz_1e21_V_per_m2": 2.87, "asymmetry": 0.03, "isotope": "2H", "quadrupole_coupling_size_MHz": 0.198, "highest_NQR_line_MHz": 0.15}, "H2": {"Vzz_1e21_V_per_m2": 2.83, "asymmetry": 0.06, "isotope": "2H", "quadrupole_coupling_size_MHz": 0.196, "highest_NQR_line_MHz": 0.15}, "H3": {"Vzz_1e21_V_per_m2": 2.68, "asymmetry": 0.06, "isotope": "2H", "quadrupole_coupling_size_MHz": 0.185, "highest_NQR_line_MHz": 0.142}, "H4": {"Vzz_1e21_V_per_m2": 2.93, "asymmetry": 0.09, "isotope": "2H", "quadrupole_coupling_size_MHz": 0.202, "highest_NQR_line_MHz": 0.156}, "H5": {"Vzz_1e21_V_per_m2": 2.88, "asymmetry": 0.08, "isotope": "2H", "quadrupole_coupling_size_MHz": 0.199, "highest_NQR_line_MHz": 0.153}, "H6": {"Vzz_1e21_V_per_m2": 2.94, "asymmetry": 0.08, "isotope": "2H", "quadrupole_coupling_size_MHz": 0.203, "highest_NQR_line_MHz": 0.156}, "H7": {"Vzz_1e21_V_per_m2": 2.84, "asymmetry": 0.05, "isotope": "2H", "quadrupole_coupling_size_MHz": 0.197, "highest_NQR_line_MHz": 0.15}, "H8": {"Vzz_1e21_V_per_m2": 2.37, "asymmetry": 0.25, "isotope": "2H", "quadrupole_coupling_size_MHz": 0.164, "highest_NQR_line_MHz": 0.133}, "H9": {"Vzz_1e21_V_per_m2": 2.89, "asymmetry": 0.07, "isotope": "2H", "quadrupole_coupling_size_MHz": 0.2, "highest_NQR_line_MHz": 0.153}, "H10": {"Vzz_1e21_V_per_m2": 2.65, "asymmetry": 0.04, "isotope": "2H", "quadrupole_coupling_size_MHz": 0.183, "highest_NQR_line_MHz": 0.139}, "H11": {"Vzz_1e21_V_per_m2": 2.84, "asymmetry": 0.08, "isotope": "2H", "quadrupole_coupling_size_MHz": 0.196, "highest_NQR_line_MHz": 0.151}, "H12": {"Vzz_1e21_V_per_m2": 2.83, "asymmetry": 0.07, "isotope": "2H", "quadrupole_coupling_size_MHz": 0.196, "highest_NQR_line_MHz": 0.15}, "O": {"Vzz_1e21_V_per_m2": -12.6, "asymmetry": 0.66, "isotope": "17O", "quadrupole_coupling_size_MHz": 7.8, "highest_NQR_line_MHz": 2.18}, "N": {"Vzz_1e21_V_per_m2": -4.76, "asymmetry": 0.64, "isotope": "14N", "quadrupole_coupling_size_MHz": 2.35, "highest_NQR_line_MHz": 2.14}, "Br": {"Vzz_1e21_V_per_m2": 73.2, "asymmetry": 0.09, "Vzz_axis": "towards a neighbouring C", "isotope": "79Br", "quadrupole_coupling_size_MHz": 547, "highest_NQR_line_MHz": 274}}}, "ground_state": {"method": "r²SCAN+rVV10", "program": "dft", "energy_above_hull_meV_per_atom": 201, "magnetic_order": "none"}, "notes_on_the_results": {"notes": ["By Löwdin's projections, Br's p orbital along the axis of Vzz holds 1.21 electrons, and the two across it 1.94 each on average. These counts move charge from anions to cations, so they compare only between sites with like neighbours, and to about 0.03 electron. In our tests such counts followed large changes of a gradient, but not always those of about 10%.", "Where the asymmetry is near 1, Vzz's sign and axis say little."]}, "run_times": {"this_property": ["r²SCAN+rVV10 single point with electric field gradients (62 atoms, 64 k-points): 30 s on 16 vCPUs (Intel Xeon).", "r²SCAN+rVV10 single point (62 atoms, 64 k-points): 57 s on 16 vCPUs (Intel Xeon).", "Together these used 23 vCPU-minutes."]}}